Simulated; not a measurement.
{"formula": "Ba2DyBiO6", "space_group": "Fm-3m", "property": "effective masses", "method": {"name": "r²SCAN without spin–orbit coupling or phonons, as the bare bands' conductivity masses, averaged over each edge's carriers at 300 K", "program": "Our DFT code and BoltzTraP2 26.3.1", "known_error": "We have no test with 4f electrons in the core, and in our tests against HSE06 with spin–orbit coupling, r²SCAN's mean masses were 8% off for the electrons of 12 semiconductors and 13% off for the holes of nine, which were mostly too light."}, "notes": ["The distance to the next band is the least at one k-point, among the states within 0.1 eV of the edge.", "Spin–orbit coupling on its heavy atoms can change the masses markedly.", "Real 4f levels, which are left out, can lie within the gap, and then take the place of a band edge.", "The remaining notes are on the crystal's structure and ground state.", "A real form can lie above another if it is made at high pressure or temperature. DFT can also misrank two forms, as r²SCAN puts rutile above anatase, and hcp Co above bcc.", "Dy is calculated as trivalent, with its 4f electrons held in the core, so their moment and levels are left out. Its PAW file is pslibrary's, regenerated with an added f projector that was set by agreement with VASP.", "The gap in r²SCAN is usually too narrow, but the 4f levels that are left out, above all Pr's and Tb's, can really lie inside a wide gap, and make the real one narrower still.", "The ground state's values with spin–orbit coupling are our DFT code's without it, plus the changes that VASP finds in r²SCAN, since our DFT code can't add it with our PAW files that hold 4f electrons in the core."], "structure": {"cell": {"a": 8.605}, "sites": [["Ba", "8c", 0.25, 0.25, 0.25], ["Dy", "4a", 0, 0, 0], ["Bi", "4b", 0.5, 0.5, 0.5], ["O", "24e", 0.2571, 0, 0]], "relaxed_in": "r²SCAN", "starting_structure": "a measured one from the Crystallography Open Database"}, "values": {"electron_mass_mₑ": 0.44, "electron_density_of_states_mass_mₑ": 0.68, "effective_density_of_conduction_states_at_300_K_per_cm3": 1.4e+19, "conduction_bottom_at": "Γ", "distance_to_the_next_conduction_band_eV": 2.4, "hole_mass_mₑ": 2.2, "hole_density_of_states_mass_mₑ": 7.3, "effective_density_of_valence_states_at_300_K_per_cm3": 5e+20, "valence_top_at": "Γ", "distance_to_the_next_valence_band_eV": 0.0}, "ground_state": {"method": "r²SCAN", "program": "our DFT code", "energy_above_hull_meV_per_atom": 6, "magnetic_order_without_4f_moments": "none"}, "notes_on_the_results": {"notes": ["Three bands meet at the valence top.", "The remaining notes are on the crystal's structure and ground state.", "The crystal lies 6 meV per atom above another structure of this formula, one built by analogy with a form of Ba₂TbBiO₆, in space group C2/m."]}, "run_times": {"this_property": ["Our DFT code, r²SCAN single point with band energies, 3 runs (10 atoms, 4×4×4 k-mesh): from 5 s (bands at 10 k-points) to 13 s (bands at 108 k-points) on 4 vCPUs (AMD EPYC), summing to 26 s.", "Our DFT code, r²SCAN single point with band energies, 3 runs (10 atoms, 4×4×4 k-mesh): from 9 s (bands at 244 k-points) to 15 s (bands at 320 k-points) on 16 vCPUs (AMD EPYC), summing to 35 s.", "BoltzTraP2, band interpolation and Boltzmann transport (10 atoms, 6 bands, 358 irreducible k-points): 15 s on 4 vCPUs (AMD EPYC).", "Together these used 12 vCPU-minutes."]}}